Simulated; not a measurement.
{"formula": "Ba3Sn11", "space_group": "Immm", "property": "relaxed structure and formation energy", "method": {"name": "r²SCAN", "program": "dft", "known_error": "On alloys and other crystals with few anions or none in our tests, it missed measured formation enthalpies by 0.05 eV per atom and volumes by 1.5% on average. Its competing phases and elements may have used any of our builds. Put on one zero, their energies agreed within 0.13 meV per atom in nine of ten, but about one magnetic run in fifty ended in another state."}, "notes": ["The values with spin–orbit coupling rest on a further run, with no atom moved. All the others leave it out.", "The hull is built from a list of measured and predicted phases of these elements, in the same method. Most of those were relaxed by a learned potential and then loosely by DFT, which in a few left the potential's cell as it was.", "The states at the Fermi level are averaged over about 0.1 eV.", "A label such as Ba1 counts that element's sites, in the structure's order.", "The formation energy is relative to bcc Ba and grey Sn.", "Our list of phases has no other structure of this formula, so none was compared.", "r²SCAN puts grey tin, the reference for Sn, about 0.1 eV per atom too far below white tin, the metal (against the real difference in Mehl et al., arXiv:2010.07168). So a metal's formation energy can be about 0.1 eV too high for each Sn atom, as our fit to measured intermetallics also finds, with a wide scatter. That changes its energy above the hull only where elemental Sn is a competing phase."], "values": {"formation_energy_eV_per_atom": -0.334, "energy_above_hull_meV_per_atom": 113, "cohesive_energy_eV_per_atom": 3.33, "band_gap_eV": 0.0, "states_at_fermi_level_per_eV_per_atom": 0.5, "unenhanced_sommerfeld_coefficient_mJ_per_K2_per_mol_of_atoms": 1.18, "density_g_per_cm3": 6.34, "volume_Å3_per_atom": 32.13, "magnetic_order": "none", "formation_energy_with_spin_orbit_eV_per_atom": -0.334, "band_gap_with_spin_orbit_eV": 0.0, "states_at_fermi_level_with_spin_orbit_per_eV_per_atom": 0.5, "dimensions_of_bonding": 3, "is_polar": false, "nearest_neighbours_Å": {"Sn–Sn": 3.0, "Ba–Sn": 3.67}, "neighbours": {"Ba1": "16 Sn (4 at 3.77, 8 at 3.92 and 4 at 4.27 Å)", "Ba2": "16 Sn at 3.67 to 4.09 Å", "Sn1": "8 Sn (4 at 3.32 and 4 at 3.50 Å) and 4 Ba at 3.90 Å", "Sn2": "8 Sn (2 at 3.00, 4 at 3.41 and 2 at 3.50 Å, the nearest two 107° apart) and 4 Ba (2 at 3.67 and 2 at 4.27 Å)", "Sn3": "6 Sn at 3.07 to 3.41 Å and 4 Ba (2 at 3.74, 1 at 3.77 and 1 at 4.01 Å)", "Sn4": "5 Sn at 3.00 to 3.15 Å and 5 Ba (2 at 3.81, 2 at 3.92 and 1 at 4.09 Å)"}, "lowest_mixture_of_other_formulas": [{"formula": "BaSn2", "space_group": "P-3m1", "share_of_atoms": 0.643, "formation_energy_eV_per_atom": -0.696, "structure_is_from": "the Materials Project"}, {"formula": "Sn", "share_of_atoms": 0.357}], "energy_above_that_mixture_meV_per_atom": 113}, "structure": {"cell": {"a": 5.291, "b": 11.29, "c": 15.062}, "sites": [["Ba", "2a", 0, 0, 0], ["Ba", "4i", 0, 0, 0.3098], ["Sn", "2d", 0.5, 0, 0.5], ["Sn", "4h", 0, 0.2029, 0.5], ["Sn", "8l", 0, 0.275, 0.1417], ["Sn", "8l", 0, 0.3605, 0.3394]], "relaxed_in": "r²SCAN", "before_relaxation": {"source": "a calculated one from the Alexandria database", "space_group": "Immm", "cell": {"a": 5.277, "b": 11.543, "c": 14.983}, "sites": [["Ba", "2a", 0, 0, 0], ["Ba", "4i", 0, 0, 0.3093], ["Sn", "2d", 0.5, 0, 0.5], ["Sn", "4h", 0, 0.1986, 0.5], ["Sn", "8l", 0, 0.276, 0.1422], ["Sn", "8l", 0, 0.3622, 0.3412]]}}, "notes_on_the_results": {"notes": ["DFT reaches this structure both by itself and after a learned potential has taken the relaxation's first steps. No distortion of lower symmetry was looked for, except any that an order of spins or orbitals brings, so the crystal may be unstable against one.", "No moments survive from a start with parallel spins."]}, "run_times": {"relaxation_and_ground_state": ["The learned potential PET-MAD, first guess at the structure, which DFT may not use (14 atoms): 23 s on 4 vCPUs (AMD EPYC).", "r²SCAN single point, 3 runs (14 atoms): from 29 s (80 k-points, light settings) to 48 s (24 k-points, spin-polarised) on 4 vCPUs (Intel Xeon), summing to 2.0 min.", "r²SCAN single point, 2 runs (14 atoms): 10 s (80 k-points, spin-polarised, light settings) and 17 s (288 k-points) on 16 vCPUs.", "r²SCAN relaxation, 4 runs (14 atoms): from 7 s (45 k-points, 4 steps) to 60 s (288 k-points, 5 steps) on 16 vCPUs, summing to 98 s.", "r²SCAN single point with band energies (14 atoms, 135 k-points, bands at 116 k-points): 24 s on 16 vCPUs (AMD EPYC).", "r²SCAN single point with density of states (14 atoms, 60 k-points, 480-point k-mesh for the density of states): 17 s on 16 vCPUs (AMD EPYC).", "r²SCAN+SOC single point with density of states (14 atoms, 60 k-points, 480-point k-mesh for the density of states): 37 s on 16 vCPUs (AMD EPYC).", "Together these used 64 vCPU-minutes."]}}